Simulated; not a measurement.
{"step": "cyclo[C(CHCH)CHCHCHCH]* → cyclo[C(CHCH)CCHCHCH]* + H*", "face": "Ir(211)", "about": "Part of a network of reactions for the thermal atomic layer deposition of Ir on itself. The slab was cut from the crystal at rev-vdW-DF2's lattice (a = 3.859 Å), and is 8.5 Å thick, with its lowest 50% of atoms held. It has (111) terraces three atoms wide, between (100) steps. In rev-vdW-DF2's tests of this slab with Cl, CO and an adatom, a finer k-mesh than the energies' moved an energy of adsorption by up to 0.008 eV (0.4%), a wider cell (where the site was the same) by 0.009 eV (0.5%), and more held layers by 0.02 eV (1.2%), where the percentages are of those energies' mean size.", "method": "Plane-wave PAW DFT in our DFT code. rev-vdW-DF2 made the structures and vibrations, from starts that learned potentials proposed, and r²SCAN+rVV10, optB88-vdW and RPBE are single points on those structures. optB88-vdW is close kin to rev-vdW-DF2, so their agreement shows little, and RPBE has no dispersion, so it binds large fragments too weakly. A star marks what is adsorbed. Each fragment is alone in its cell on a clean face, where a film that grows is crowded and rough. Energies are electronic, with no zero-point energy unless they say so. The slab is Ir72, with its lowest 36 atoms held, in a cell of 1.09 nm² by 25 Å, with a dipole correction. Its k-mesh is 2×2 shifted for structures and 3×3 shifted for energies, which are extrapolated from a Gaussian smearing of 0.2 eV. Each energy had a search for lower electronic states. rev-vdW-DF2's also tested for a magnet, and the other methods have spin only where it found one. Wavenumbers are with the slab held still, so by the reduced mass the stretch of a bond to one of its atoms is too low, by up to about half where that atom is much the lighter. Reactants and products are each at their lowest found, and apart, from runs that aren't among those timed here. Atoms count as bonded within 1.22 times the sum of their covalent radii plus 0.1 Å, and hollows of different stacking aren't told apart.", "search": "The learned potential PET-MAD began 18 scans and 40 guesses with the bonds half made, and refined the lowest, which it also tried at 24 other places. Another learned potential climbed from 32 copies of the lowest tops. DFT tried 2 of the lowest paths, and a lower one may exist. Moves between sites and conformers are taken to be faster than the step. One calculator jumped between all these structures, which is the likely cause of any warning on its trajectory's energy.", "known_errors": ["Against 15 barriers of small molecules on Ru, Rh, Ir and NiAl, derived from measurements (three are those of functionals that match molecular beams, one of them RPBE), the mean absolute error was 0.41 eV (46% of the mean size) in rev-vdW-DF2, 0.50 (55%) in r²SCAN+rVV10, 0.35 (39%) in optB88-vdW and 0.16 (18%) in RPBE. On average rev-vdW-DF2 put the 7 from the gas 0.56 eV (77%) too low, the 5 splittings on the surface 0.29 eV (31%) too low and the 3 recombinations 0.28 eV (22%) too high. In rev-vdW-DF2, 29 differences between them of over 0.2 eV (0.87 on average) were 58% off, and 86% had the right sign. So rev-vdW-DF2 missed our pass mark (0.2 eV and 25%, with differences under 50% off and 85% right in sign). RPBE met it. Trends between faces are barely tested. No measured case had a halogen, a precursor or a large ligand, or was on Mo or a silicide.", "A random 162 steps were searched again on PET-MAD alone, about three times as hard and from another seed. In rev-vdW-DF2 its top was over 0.1 eV lower (about 14% of a typical barrier) in 24, and that much higher in 11. Only 10 of the lower ones were converged saddles that lead to the products, and those were at most 0.5 eV lower.", "As a test of the program alone, VASP made r²SCAN+rVV10 single points on the same structures for 1099 steps of smaller fragments without spin. Its barriers differed from our DFT code's by a mean 0.004 eV (0.6% of their mean size), and by at most 0.03."], "outcome": "The top is a saddle that was converged on DFT's forces, with a negative curvature along its mode. DFT relaxations from its two sides gave the structures before and after it. Those could stop at 0.05 eV/Å, so either may be a shelf and no true minimum.", "top_above_the_reactants_eV": {"rev-vdW-DF2": 0.8, "r²SCAN+rVV10": 0.73, "optB88-vdW": 0.95, "RPBE": 1.2, "range": "0.47 eV, 51% of their mean size (0.22 eV without RPBE)"}, "reaction_energy_eV": {"rev-vdW-DF2": -0.27, "r²SCAN+rVV10": -0.46, "optB88-vdW": -0.11, "RPBE": 0.15, "range": "0.61 eV, 246% of their mean size (0.35 eV without RPBE)", "signs": "differ, but only by RPBE's"}, "rates": {"about": "By transition-state theory, at kT/h over the highest in free energy of the top and the two sides, with no tunnelling, diffusion or count of equivalent paths. Where two fragments meet, a constant is per site, and is to be multiplied by both coverages. The adsorbate's atoms vibrate harmonically on a rigid slab, with imaginary modes and those under 50 cm⁻¹ raised to that, which understates the entropy of what is loosely bound.", "°C": [200, 300, 400], "forward": {"rev-vdW-DF2_zero_point_change_to_the_top_eV": -0.18, "rev-vdW-DF2_prefactor_over_the_top_at_300_°C_per_s": "9.4e+12", "log10_rate_constant_per_s": {"rev-vdW-DF2": [6.3, 7.5, 8.4], "r²SCAN+rVV10": [7.0, 8.1, 8.9], "optB88-vdW": [4.7, 6.2, 7.3], "RPBE": [2.0, 4.0, 5.4], "range": [5.0, 4.1, 3.5], "range_without_RPBE": [2.3, 1.9, 1.6]}}, "backward": {"rev-vdW-DF2_zero_point_change_to_the_top_eV": -0.02, "rev-vdW-DF2_prefactor_over_the_top_at_300_°C_per_s": "1.1e+13", "log10_rate_constant_per_s": {"rev-vdW-DF2": [1.8, 3.8, 5.2], "r²SCAN+rVV10": [0.5, 2.8, 4.3], "optB88-vdW": [1.9, 3.9, 5.3], "RPBE": [2.0, 4.0, 5.4], "range": [1.5, 1.2, 1.1], "range_without_RPBE": [1.4, 1.1, 1.0]}}}, "in_rev-vdW-DF2": {"apart": {"cyclo[C(CHCH)CHCHCHCH]*": "C to 2 Ir; C to 1 Ir (×6)", "cyclo[C(CHCH)CCHCHCH]*": "C to 2 Ir (×2); C to 1 Ir (×5)", "H*": "H to 2 Ir"}, "along_the_path": {"before": {"eV_against_the_top_on_the_structures_mesh": -0.65, "parting_C12–H13_Å": 1.11, "bonded": "C to 2 Ir; C to 1 Ir (×6)"}, "top": {"eV_against_the_top_on_the_structures_mesh": 0.0, "parting_C12–H13_Å": 1.47, "bonded": "C to 2 Ir; C to 1 Ir (×6); H to 1 Ir"}, "after": {"eV_against_the_top_on_the_structures_mesh": -1.04, "parting_C12–H13_Å": 4.26, "bonded": "C to 2 Ir (×2); C to 1 Ir (×5); H to 2 Ir"}}, "at_the_top": {"bonds_to_the_slab_Å": {"C1–Ir(s)": [2.1, 2.14], "C3–Ir(s)": [2.23], "C5–Ir(s)": [2.37], "C6–Ir(s)": [2.08], "C8–Ir(s)": [2.21], "C10–Ir(s)": [2.42], "C12–Ir(s)": [2.04], "H13–Ir(s)": [1.68]}, "own_bonds_Å": {"C1–C3": 1.5, "C3–C5": 1.5, "C5–C6": 1.48, "C6–C8": 1.48, "C8–C10": 1.45, "C5–C12": 1.45, "C10–C12": 1.47}, "bader_charge_e": -0.5, "bader_charges_e": {"C1": -0.24, "C3": -0.06, "C5": -0.08, "C6": -0.11, "C8": -0.1, "C10": -0.1, "C12": -0.17}, "work_function_eV": {"clean": 5.53, "with_it": 4.58}, "d_band_centre_of_the_bonded_atoms_when_clean_eV": -2.1, "largest_move_of_a_slab_atom_Å": 0.17, "wavenumbers_cm-1": "793i 148 191 229 275 313 363 404 457 488 542 549 571 609 679 752 770 819 829 866 878 896 943 989 1010 1059 1111 1154 1206 1234 1269 1291 1307 1848 2916 2960 3040 3063 3104", "structure_Å": "C1 0.00 0.00 0.72; H2 -0.51 0.78 1.30; C3 1.46 -0.09 1.04; H4 1.74 0.46 1.96; C5 2.07 -1.45 0.98; C6 1.50 -2.62 1.70; H7 0.79 -2.46 2.52; C8 2.59 -3.63 1.83; H9 2.62 -4.31 2.69; C10 3.77 -3.10 1.20; H11 4.79 -3.41 1.44; C12 3.46 -1.76 0.70; H13 4.45 -0.74 1.11; Ir(s) -0.05 0.31 -1.36; Ir(s) -1.41 -1.45 0.02; Ir(s) 2.38 1.11 -0.60; Ir(s) 2.09 -1.48 -1.38; Ir(s) 0.53 -3.34 0.01; Ir(s) 2.71 -4.97 0.09; Ir(s) 4.58 -0.59 -0.55"}}, "run_times": ["a search for a fragment's poses with the learned potential PET-MAD (85 atoms): 628 s on 16 vCPUs (AMD EPYC).", "a search for a step's saddles with the learned potential PET-MAD (85 atoms): 541 s on 16 vCPUs (AMD EPYC).", "rev-vdW-DF2 search for a saddle and its ends in our DFT code, with the learned potential PET-MAD choosing the steps (85 atoms): 1,207 s on 16 vCPUs (Intel Xeon).", "rev-vdW-DF2 relaxation of a slab in our DFT code (72 atoms): 37 s on 16 vCPUs (AMD EPYC).", "rev-vdW-DF2 single point on a slab in our DFT code, with a search for lower electronic states, 3 runs (72 to 85 atoms): 23 to 478 s each on 16 vCPUs (AMD EPYC, Intel Xeon).", "r²SCAN+rVV10 single point on a slab in our DFT code, with a search for lower electronic states, 2 runs (72 to 85 atoms): 120 to 221 s each on 16 vCPUs (AMD EPYC).", "optB88-vdW single point on a slab in our DFT code, with a search for lower electronic states, 2 runs (72 to 85 atoms): 48 to 78 s each on 16 vCPUs (AMD EPYC).", "RPBE single point on a slab in our DFT code, with a search for lower electronic states, 2 runs (72 to 85 atoms): 37 to 97 s each on 16 vCPUs (AMD EPYC, Intel Xeon).", "searches for saddles and their ends with a learned potential, and not DFT (85 atoms): 31 s on one shared H100.", "rev-vdW-DF2 force constants of an adsorbate by finite differences in our DFT code, 3 runs (85 atoms): 757 to 1,429 s each on 16 vCPUs (Intel Xeon)."]}